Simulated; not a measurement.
{"material": "amorphous SiO₂/largely crystalline HfO₂ with an oxide layer of 75% Pa and 25% V", "family": "dipole layers between amorphous silica and largely crystalline hafnia", "design": {"dopant": "V", "codopant": "Pa", "share": 75}, "added_cations_1e14_per_cm2": {"Pa": 5.44, "V": 1.81}, "method": "Learned potentials made this structure. NEP89 quenched the two films, and PET-MAD relaxed them, and then, with every mass set to 25 u, melted the middle of the stack at 5000 K, held it at 3200 K for 4.5 ps, cooled it to 1400 K in 9 ps and then to 100 K, and relaxed it. r²SCAN at 500 eV (PAW, Γ point, dipole correction) then relaxed it for up to 12 steps, towards 0.12 eV/Å. Atoms tagged 0 stayed where the potentials put them, and those tagged 2 moved as one body. The undoped stacks' and crystalline oxides' values were calculated beforehand in the DFT code, with the same PAW files. A threshold shift is the vacuum step of a blank, which is the same stack with a layer of HfO₂, less this stack's.", "check_against_measurements": "This method missed its check: for six elements, differences between mean shifts were 0.32 V off, where 0.25 was allowed and predicting no change gives 0.44. That supports a large change's direction, and not its size. The other quantities are unchecked. No measured shift was compared for Pa. No measured shift was compared for V.", "limits": "There is no silicon channel, gate metal or fixed charge, and the layer was put at the interface by hand. The potentials have no explicit long-range electrostatics. PET-MAD's energies favour large dipoles more than r²SCAN's do, so it probably exaggerates differences between layers. The slab's free faces can set its gap. The melt's height is fixed by an assumed volume for each oxide, which the added thickness mostly repeats.", "note": "This is one small glass. Its step scatters from glass to glass by 0.6 to 1.2 V, depending on the layer, so only the mean of many is a prediction. A state's shares are as the DFT code divides it among the atoms, and another division would give other shares.", "zero_of_the_shifts": "The blank only adds HfO₂ to HfO₂, which should shift nothing, yet its vacuum step lies 0.26 ± 0.05 V from that of the stack with no layer, for an unknown cause. So the zero of these shifts is unsure by about that much, and those from the blank were mostly more negative than the measured ones.", "threshold_shift_of_all_cells_V": {"mean": -0.267, "standard_error": 0.06, "cells": 127, "mean_from_the_stack_with_no_layer": -0.001}, "r2SCAN": {"vacuum_step_hafnia_less_silica_eV": -1.117, "slab_gap_eV": 2.523, "highest_filled_state_shares": {"O": 0.95, "Si": 0.0, "Hf": 0.04, "V": 0.0, "Pa": 0.0}, "lowest_empty_state_shares": {"O": 0.11, "Si": 0.0, "Hf": 0.0, "V": 0.02, "Pa": 0.86}, "threshold_shift_V": -0.509, "largest_force_left_eV_per_angstrom": 0.118, "dopants": {"Pa": {"effective_coordination_number": 5.37, "oxygen_bond_angstrom": 2.183, "share_of_its_oxygens_on_Si": 0.31, "share_of_its_oxygens_on_Hf": 0.38}, "V": {"effective_coordination_number": 3.85, "oxygen_bond_angstrom": 1.727, "share_of_its_oxygens_on_Si": 0.0, "share_of_its_oxygens_on_Hf": 0.44}}, "Si_O_Si_bridges": 44, "oxygens_on_one_Si": 8, "O_O_bonds": 0}, "structure_from_the_learned_potentials": {"cell_angstrom": [10.5, 10.5, 30.0], "elements": "O O O Si O Si Si Si O O O O O O Si O Si Si O O O O O O Si O Si O O Si Si Si O Si O O O Si Si O O O O O O O O Si O O O Si O Si O O O O O O Si O Si O Si O Si O Si O Si O O O O O O O Hf O O O O O O Hf Hf Hf O Hf O Hf O O Hf O O O O O O O O O O Hf O O Hf O O O O Hf O Hf Hf O O O O Hf O Hf O O Hf O O O Hf Hf O O Hf Hf Hf Hf O Hf Hf O O Hf O V O O O Pa O O O O O Pa Pa Pa Pa O O O O O Pa O O V O O O O", "tags": "1010001111111110011110001100010101011111001110111010111000000010011100001121121121221222111112221212112112221122111122222121122111112122222122211111111111111111111111111111", "positions_angstrom": [[5.351, 7.104, 11.857], [4.009, 0.845, 5.86], [2.972, 9.693, 12.28], [4.506, 9.771, 5.974], [3.148, 3.468, 6.327], [2.521, 4.906, 6.923], [3.21, 4.971, 9.9], [9.272, 2.935, 9.36], [4.11, 1.636, 12.618], [9.929, 6.37, 11.581], [9.245, 2.032, 13.08], [10.112, 9.858, 12.569], [2.013, 5.864, 10.55], [8.099, 8.175, 12.333], [5.234, 2.719, 12.129], [4.399, 2.02, 8.22], [7.486, 9.611, 6.166], [4.826, 1.182, 9.565], [4.903, 4.185, 12.737], [3.448, 0.658, 10.224], [7.904, 0.316, 11.641], [7.993, 0.663, 6.025], [10.472, 0.589, 6.409], [8.596, 8.468, 5.752], [8.022, 1.887, 11.996], [7.413, 6.294, 10.491], [9.773, 7.464, 6.307], [3.448, 8.718, 5.263], [9.188, 4.302, 8.437], [3.058, 0.705, 11.782], [3.411, 1.947, 6.922], [8.302, 6.617, 11.848], [0.634, 7.739, 5.418], [1.325, 2.942, 11.18], [2.069, 1.305, 7.58], [3.225, 2.599, 15.543], [1.726, 7.376, 12.637], [8.803, 9.47, 11.669], [0.981, 6.878, 11.287], [8.314, 2.801, 10.67], [2.666, 6.396, 6.215], [0.243, 10.16, 8.805], [8.987, 8.954, 10.13], [2.725, 3.524, 10.533], [0.64, 3.767, 12.433], [9.349, 5.873, 6.235], [5.764, 10.315, 9.543], [2.671, 8.503, 13.334], [0.895, 8.066, 10.199], [8.902, 1.745, 8.303], [5.464, 2.336, 10.542], [9.834, 4.478, 6.948], [4.761, 5.307, 10.228], [10.262, 3.198, 13.703], [0.282, 2.83, 9.946], [1.863, 9.152, 7.103], [10.144, 7.732, 7.884], [6.03, 9.548, 5.393], [9.42, 3.087, 6.143], [0.948, 4.583, 7.097], [9.185, 1.55, 6.703], [3.348, 5.159, 8.281], [5.792, 6.562, 10.379], [7.209, 9.273, 7.729], [2.166, 7.961, 5.989], [6.693, 2.347, 12.796], [10.288, 8.678, 9.212], [7.555, 5.776, 13.013], [1.078, 0.036, 7.465], [4.611, 9.432, 7.572], [5.838, 8.989, 8.527], [5.655, 7.423, 8.915], [4.518, 7.867, 17.201], [8.949, 7.544, 17.377], [1.724, 4.203, 24.684], [0.233, 5.95, 19.184], [5.708, 2.439, 19.299], [4.162, 0.694, 24.734], [9.896, 7.892, 19.212], [8.548, 9.823, 19.27], [1.759, 2.456, 22.728], [1.794, 9.287, 14.507], [1.722, 0.703, 24.681], [6.975, 7.698, 24.685], [3.158, 2.363, 18.845], [5.6, 4.197, 23.211], [0.352, 4.2, 23.209], [8.268, 5.946, 24.309], [4.927, 3.78, 17.25], [4.596, 0.66, 19.424], [2.022, 7.317, 16.454], [1.818, 5.936, 20.532], [5.842, 7.651, 21.067], [4.165, 4.196, 24.735], [5.6, 0.695, 23.212], [9.413, 0.699, 24.737], [3.177, 5.957, 18.635], [1.761, 9.448, 22.727], [0.694, 0.706, 21.1], [9.416, 4.198, 24.734], [4.733, 0.741, 17.406], [8.374, 4.241, 20.903], [9.732, 2.451, 22.919], [0.658, 2.579, 18.951], [5.617, 5.953, 19.171], [8.266, 9.446, 24.31], [9.736, 9.451, 22.921], [4.483, 2.446, 22.921], [7.157, 9.261, 20.62], [3.302, 9.531, 18.939], [7.01, 5.948, 22.726], [9.734, 5.948, 22.915], [0.559, 4.144, 21.047], [4.534, 4.161, 19.219], [0.537, 7.745, 21.065], [9.729, 4.067, 19.338], [8.265, 2.448, 24.312], [4.485, 9.445, 22.919], [7.011, 9.442, 22.728], [6.975, 4.2, 24.682], [1.724, 7.697, 24.678], [8.386, 0.761, 17.773], [1.761, 5.945, 22.722], [7.126, 5.852, 20.511], [5.809, 4.21, 21.048], [4.485, 5.946, 22.919], [0.349, 0.702, 23.211], [6.21, 0.664, 21.043], [5.774, 9.399, 19.225], [3.21, 0.731, 20.874], [1.873, 9.518, 20.534], [1.889, 2.376, 20.581], [9.416, 7.696, 24.731], [1.952, 0.429, 16.549], [0.352, 7.697, 23.206], [5.603, 7.695, 23.212], [3.016, 5.945, 24.307], [3.015, 2.447, 24.31], [4.165, 7.695, 24.735], [7.127, 2.586, 20.67], [3.016, 9.444, 24.309], [7.008, 2.446, 22.729], [6.972, 0.697, 24.682], [4.49, 7.725, 19.281], [0.714, 9.257, 18.949], [2.933, 6.009, 16.759], [4.036, 5.718, 15.426], [3.042, 4.253, 20.618], [9.239, 8.879, 14.992], [1.675, 2.473, 16.947], [8.317, 7.508, 20.466], [1.896, 4.612, 16.753], [9.814, 3.752, 17.208], [7.0, 7.154, 15.465], [4.698, 0.245, 15.01], [3.66, 9.491, 16.266], [5.536, 6.041, 13.811], [0.025, 0.03, 14.578], [5.22, 2.241, 15.893], [6.49, 4.377, 15.146], [7.342, 9.746, 16.741], [8.014, 5.062, 18.548], [3.029, 7.621, 20.668], [0.669, 2.203, 14.649], [8.12, 4.452, 16.363], [9.432, 4.231, 14.588], [7.37, 2.206, 16.634], [8.055, 8.31, 16.136], [1.622, 1.478, 11.839], [3.971, 8.002, 14.127], [9.865, 0.694, 16.53], [8.518, 2.172, 19.278]]}, "structure_after_r2SCAN": {"cell_angstrom": [10.5, 10.5, 30.0], "elements": "O O O Si O Si Si Si O O O O O O Si O Si Si O O O O O O Si O Si O O Si Si Si O Si O O O Si Si O O O O O O O O Si O O O Si O Si O O O O O O Si O Si O Si O Si O Si O Si O O O O O O O Hf O O O O O O Hf Hf Hf O Hf O Hf O O Hf O O O O O O O O O O Hf O O Hf O O O O Hf O Hf Hf O O O O Hf O Hf O O Hf O O O Hf Hf O O Hf Hf Hf Hf O Hf Hf O O Hf O V O O O Pa O O O O O Pa Pa Pa Pa O O O O O Pa O O V O O O O", "tags": "1010001111111110011110001100010101011111001110111010111000000010011100001121121121221222111112221212112112221122111122222121122111112122222122211111111111111111111111111111", "positions_angstrom": [[5.415, 7.037, 11.772], [4.009, 0.845, 5.86], [3.037, 9.556, 12.129], [4.506, 9.771, 5.974], [3.148, 3.468, 6.327], [2.521, 4.906, 6.923], [3.255, 4.893, 9.875], [9.292, 2.928, 9.346], [4.166, 1.494, 12.527], [9.957, 6.287, 11.477], [9.293, 1.956, 13.011], [10.15, 9.774, 12.543], [2.009, 5.746, 10.465], [8.136, 8.073, 12.287], [5.273, 2.6, 12.052], [4.399, 2.02, 8.22], [7.486, 9.611, 6.166], [4.847, 1.142, 9.514], [4.934, 4.056, 12.654], [3.46, 0.593, 10.126], [7.937, 0.236, 11.606], [7.993, 0.663, 6.025], [10.472, 0.589, 6.409], [8.596, 8.468, 5.752], [8.063, 1.806, 11.95], [7.46, 6.248, 10.36], [9.773, 7.464, 6.307], [3.448, 8.718, 5.263], [9.188, 4.302, 8.437], [3.095, 0.59, 11.683], [3.411, 1.947, 6.922], [8.334, 6.534, 11.732], [0.634, 7.739, 5.418], [1.385, 2.846, 11.102], [2.069, 1.305, 7.58], [3.323, 2.369, 15.322], [1.8, 7.224, 12.522], [8.837, 9.39, 11.652], [1.003, 6.782, 11.183], [8.341, 2.771, 10.662], [2.666, 6.396, 6.215], [0.243, 10.16, 8.805], [9.019, 8.891, 10.114], [2.793, 3.429, 10.483], [0.729, 3.681, 12.353], [9.349, 5.873, 6.235], [5.793, 10.293, 9.546], [2.778, 8.339, 13.16], [0.95, 8.016, 10.146], [8.902, 1.745, 8.303], [5.514, 2.282, 10.476], [9.834, 4.478, 6.948], [4.812, 5.231, 10.181], [10.329, 3.108, 13.59], [0.317, 2.783, 9.889], [1.863, 9.152, 7.103], [10.144, 7.732, 7.884], [6.03, 9.548, 5.393], [9.42, 3.087, 6.143], [0.948, 4.583, 7.097], [9.185, 1.55, 6.703], [3.348, 5.159, 8.281], [5.836, 6.499, 10.296], [7.209, 9.273, 7.729], [2.166, 7.961, 5.989], [6.711, 2.213, 12.756], [10.323, 8.664, 9.201], [7.573, 5.628, 12.839], [1.078, 0.036, 7.465], [4.611, 9.432, 7.572], [5.838, 8.989, 8.527], [5.655, 7.423, 8.915], [4.41, 7.413, 16.914], [8.895, 7.187, 17.098], [1.758, 3.891, 24.377], [0.25, 5.65, 18.902], [5.719, 2.148, 19.005], [4.197, 0.382, 24.427], [9.907, 7.569, 18.924], [8.552, 9.547, 18.968], [1.793, 2.144, 22.42], [1.92, 9.084, 14.351], [1.757, 0.39, 24.374], [7.01, 7.385, 24.378], [3.165, 2.092, 18.548], [5.635, 3.885, 22.904], [0.387, 3.887, 22.902], [8.303, 5.634, 24.002], [4.913, 3.578, 17.003], [4.632, 0.366, 19.113], [2.005, 7.061, 16.121], [1.849, 5.658, 20.233], [5.858, 7.351, 20.758], [4.2, 3.884, 24.428], [5.634, 0.383, 22.905], [9.448, 0.386, 24.43], [3.164, 5.723, 18.456], [1.795, 9.135, 22.42], [0.709, 0.396, 20.786], [9.451, 3.886, 24.427], [4.797, 0.505, 17.09], [8.384, 3.941, 20.647], [9.766, 2.138, 22.612], [0.676, 2.297, 18.702], [5.635, 5.659, 18.88], [8.301, 9.133, 24.003], [9.771, 9.139, 22.614], [4.518, 2.133, 22.614], [7.165, 8.961, 20.305], [3.322, 9.253, 18.544], [7.045, 5.636, 22.418], [9.769, 5.636, 22.608], [0.584, 3.848, 20.76], [4.534, 3.886, 18.962], [0.549, 7.453, 20.748], [9.761, 3.769, 19.117], [8.3, 2.135, 24.004], [4.52, 9.132, 22.612], [7.046, 9.13, 22.421], [7.01, 3.888, 24.374], [1.759, 7.384, 24.371], [8.339, 0.539, 17.524], [1.796, 5.632, 22.415], [7.146, 5.56, 20.224], [5.823, 3.913, 20.743], [4.52, 5.633, 22.611], [0.384, 0.389, 22.904], [6.215, 0.357, 20.716], [5.783, 9.088, 18.892], [3.233, 0.413, 20.54], [1.876, 9.222, 20.207], [1.916, 2.07, 20.298], [9.451, 7.384, 24.424], [1.867, 0.249, 16.18], [0.387, 7.385, 22.899], [5.638, 7.383, 22.904], [3.051, 5.633, 24.0], [3.05, 2.135, 24.003], [4.2, 7.383, 24.428], [7.133, 2.294, 20.383], [3.051, 9.132, 24.002], [7.043, 2.134, 22.421], [7.007, 0.384, 24.374], [4.496, 7.408, 19.016], [0.725, 8.922, 18.618], [3.048, 5.891, 16.508], [4.011, 5.47, 15.114], [3.052, 3.952, 20.358], [9.405, 8.682, 14.891], [1.695, 2.354, 16.732], [8.325, 7.219, 20.163], [2.05, 4.385, 16.637], [9.875, 3.518, 16.972], [7.007, 7.032, 15.132], [4.633, -0.067, 14.771], [3.701, 9.29, 16.056], [5.585, 5.918, 13.661], [0.231, -0.138, 14.538], [5.283, 2.11, 15.624], [6.538, 4.232, 15.011], [7.36, 9.507, 16.462], [8.051, 4.802, 18.322], [3.047, 7.386, 20.406], [0.708, 2.141, 14.577], [8.215, 4.321, 16.17], [9.51, 4.206, 14.413], [7.363, 2.059, 16.403], [8.117, 8.1, 15.873], [1.666, 1.371, 11.762], [4.058, 7.814, 13.973], [9.84, 0.568, 16.344], [8.547, 1.897, 19.024]]}, "run_times": ["melt and quench of 2 cells with the learned potential PET-MAD, 64 runs (172 atoms): 1,989 to 6,439 s each on 4 vCPUs (AMD EPYC, Intel Xeon).", "r²SCAN relaxation, 128 runs (172 atoms): 423 to 2,079 s each on 16 vCPUs (AMD EPYC, Intel Xeon).", "HSE06 single point, 4 runs (172 atoms): 623 to 1,666 s each on 16 vCPUs (AMD EPYC, Intel Xeon)."]}